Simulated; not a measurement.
{"formula": "ScZr5Ru4", "space_group": "P4/mmm", "property": "a calculation that gave no result", "of": {"calculation": "magnetocrystalline anisotropy", "settings": {"functional": "r2SCAN", "self-consistent": false}}, "method": {"name": "magnetocrystalline anisotropy, for the crystal as relaxed in r²SCAN", "program": "dft"}, "notes": ["The remaining notes are on the crystal's structure and ground state.", "r²SCAN can give a metal moments that are too large, or that the real one lacks, and can choose the wrong order."], "caution": "The crystal's structure or ground state is in some doubt; see the notes after the results.", "structure": {"cell": {"a": 3.261, "c": 17.533}, "sites": [["Sc", "1a", 0, 0, 0], ["Zr", "1d", 0.5, 0.5, 0.5], ["Zr", "2h", 0.5, 0.5, 0.1284], ["Zr", "2h", 0.5, 0.5, 0.3138], ["Ru", "2g", 0, 0, 0.2206], ["Ru", "2g", 0, 0, 0.4068]], "relaxed_in": "r²SCAN", "starting_structure": "a calculated one from the Alexandria database"}, "ground_state": {"method": "r²SCAN", "program": "dft", "energy_above_hull_meV_per_atom": 54, "magnetic_order": "ferromagnetic", "kind_of_order_is_decided_in_this_method": false}, "notes_on_the_results": {"notes": ["The anisotropy is not settled, since the spins' response to spin–orbit coupling could not be solved.", "The remaining notes are on the crystal's structure and ground state.", "The magnetic order is undecided, since the lowest states are too close to rank with confidence."]}, "run_times": {"this_calculation": ["r²SCAN single point with force-theorem magnetic anisotropy, stopped by an error (10 atoms, 288 k-points, spin-polarised): 36 s on 16 vCPUs (AMD EPYC)."]}}